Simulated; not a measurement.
{"series": "Ru(CO)4* → Ru(CO)3* + CO* on RuAl(100)", "what_changes": "the layer that covers the face", "about": "These values are gathered from the members' own records, and the series may have further members that aren't given here. A pair of members is compared in the methods that have both. The methods disagree on it if two put it in opposite orders, each by more than any stated margin, and it's otherwise too close to tell if one is within that margin. Signs are counted likewise. A percentage is null where the mean size is within the margin. Agreement between methods doesn't show that they're right.", "quantities": [{"quantity": "the top above the free molecule, in eV", "methods_and_checks": ["Plane-wave PAW DFT. rev-vdW-DF2 made the structures and vibrations, from starts that learned potentials proposed, and r²SCAN+rVV10, optB88-vdW and RPBE are single points on those structures. optB88-vdW is close kin to rev-vdW-DF2, so their agreement shows little. RPBE has no dispersion, so it binds large fragments too weakly, to the slab and to each other. A star marks what is adsorbed. Energies are electronic, with no zero-point energy unless they say so. PET-MAD ran with D3 dispersion. A covered cell keeps its whole layer, and no barrier to getting through that is counted. Against 15 barriers of small molecules on Ru, Rh, Ir and NiAl, derived from measurements (three are those of functionals that match molecular beams, one of them RPBE), the mean absolute error was 0.41 eV (46% of the mean size) in rev-vdW-DF2, 0.50 (55%) in r²SCAN+rVV10, 0.35 (39%) in optB88-vdW and 0.16 (18%) in RPBE. On average rev-vdW-DF2 put the 7 from the gas 0.56 eV (77%) too low, the 5 splittings on the surface 0.29 eV (31%) too low and the 3 recombinations 0.28 eV (22%) too high. In rev-vdW-DF2, 29 differences between them of over 0.2 eV (0.87 on average) were 58% off, and 86% had the right sign. So rev-vdW-DF2 missed our pass mark (0.2 eV and 25%, with differences under 50% off and 85% right in sign). RPBE met it. Trends between faces are barely tested. No measured case had a halogen, a precursor or a large ligand, or was on Mo or a silicide. That check is of clean faces. Among spectators only two values were checked, water's binding among O on Ru and CO's barrier to burning among O on Rh (with 0.44 of a layer, against the measured 0.5), and the mean absolute error was 0.18 eV (20% of the mean size) in rev-vdW-DF2, 0.33 (37%) in r²SCAN+rVV10, 0.18 (21%) in optB88-vdW and 0.27 (30%) in RPBE. These are too few for a pass."], "members": [{"member": "none", "rev-vdW-DF2": -3.05, "r²SCAN+rVV10": -3.14, "optB88-vdW": -3.07, "RPBE": -1.94}, {"member": "CH3CH(CH2)CH3*, 2 in the cell, or 1.9 a nm² (CH3CH(CH2)CH3 is isobutyl, C4H9)", "note": "Its own record lists doubts.", "rev-vdW-DF2": -3.01, "r²SCAN+rVV10": -3.3, "optB88-vdW": -2.99, "RPBE": -1.08}, {"member": "C2H5*, 4 in the cell, or 3.7 a nm²", "note": "Its own record lists doubts. ", "rev-vdW-DF2": -2.25, "r²SCAN+rVV10": -2.62, "optB88-vdW": -2.21, "RPBE": 0.0}, {"member": "CH3*, 6 in the cell, or 5.6 a nm²", "note": "Its own record lists doubts. ", "rev-vdW-DF2": -1.67, "r²SCAN+rVV10": -2.04, "optB88-vdW": -1.59, "RPBE": 0.66}, {"member": "CO*, 8 in the cell, or 7.4 a nm²", "note": "Its own record lists doubts.", "rev-vdW-DF2": -2.29, "r²SCAN+rVV10": -2.66, "optB88-vdW": -2.4, "RPBE": -0.03}, {"member": "H*, 14 in the cell, or 13.0 a nm²", "note": "Its own record lists doubts. ", "rev-vdW-DF2": -2.88, "r²SCAN+rVV10": -3.14, "optB88-vdW": -2.79, "RPBE": -1.31}, {"member": "Al*, 16 in the cell, or 14.9 a nm²", "note": "Its own record lists doubts.", "rev-vdW-DF2": -3.13, "r²SCAN+rVV10": -3.79, "optB88-vdW": -3.18, "RPBE": -1.45}, {"member": "Ru*, 24 in the cell, or 22.3 a nm²", "note": "Its own record lists doubts. ", "r²SCAN+rVV10": -5.79, "optB88-vdW": -5.65, "RPBE": -3.36}]}]}